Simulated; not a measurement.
{"formula": "HfGe2", "space_group": "Fddd", "property": "relaxed structure and formation energy", "method": {"name": "r²SCAN", "program": "dft", "known_error": "On alloys and other crystals with few anions or none in our tests, it missed measured formation enthalpies by 0.05 eV per atom and volumes by 1.5% on average. Its competing phases and elements may have used any of our builds. Put on one zero, their energies agreed within 0.13 meV per atom in nine of ten, but about one magnetic run in fifty ended in another state."}, "notes": ["A learned potential took the relaxation's first steps, and DFT finished it. No distortion of lower symmetry was looked for, except any that an order of spins or orbitals brings, so the crystal may be unstable against one.", "The values with spin–orbit coupling rest on a further run, with no atom moved. All the others leave it out.", "The hull is built from a list of measured and predicted phases of these elements, in the same method. Most of those were relaxed by a learned potential and then loosely by DFT, which in a few left the potential's cell as it was.", "In our tests the cohesive energies of 22 transition metals missed by 0.4 eV per atom on average, and a compound carries its elements' errors in proportion.", "The states at the Fermi level are averaged over about 0.1 eV.", "The formation energy is relative to hcp Hf and diamond Ge."], "structure": {"origin_choice": 2, "cell": {"a": 5.217, "b": 8.911, "c": 9.076}, "sites": [["Hf", "8a", 0.125, 0.125, 0.125], ["Ge", "16f", 0.125, 0.4638, 0.125]], "relaxed_in": "r²SCAN", "before_relaxation": {"source": "a guess, made by putting other elements into a known structure and scaling its cell", "space_group": "Fddd", "origin_choice": 2, "cell": {"a": 5.221, "b": 8.956, "c": 9.102}, "sites": [["Hf", "8a", 0.125, 0.125, 0.125], ["Ge", "16f", 0.125, 0.4576, 0.125]]}}, "values": {"formation_energy_eV_per_atom": -0.431, "energy_above_hull_meV_per_atom": 48, "cohesive_energy_eV_per_atom": 5.14, "band_gap_eV": 0.0, "states_at_fermi_level_per_eV_per_atom": 0.32, "unenhanced_sommerfeld_coefficient_mJ_per_K2_per_mol_of_atoms": 0.74, "density_g_per_cm3": 10.19, "volume_Å3_per_atom": 17.58, "magnetic_order": "none", "formation_energy_with_spin_orbit_eV_per_atom": -0.431, "band_gap_with_spin_orbit_eV": 0.0, "states_at_fermi_level_with_spin_orbit_per_eV_per_atom": 0.32, "dimensions_of_bonding": 3, "is_polar": false, "nearest_neighbours_Å": {"Ge–Ge": 2.7, "Hf–Ge": 2.73}, "neighbours": {"Hf": "10 Ge (4 at 2.73, 4 at 2.98 and 2 at 3.02 Å) and 4 Hf at 3.44 Å", "Ge": "5 Ge (2 at 2.70, 1 at 2.87 and 2 at 3.05 Å) and 5 Hf (2 at 2.73, 2 at 2.98 and 1 at 3.02 Å)"}, "lowest_mixture_of_other_formulas": [{"formula": "HfGe", "space_group": "Pnma", "share_of_atoms": 0.667, "formation_energy_eV_per_atom": -0.69, "structure_is_by_analogy": true}, {"formula": "Ge", "share_of_atoms": 0.333}], "energy_above_that_mixture_meV_per_atom": 29}, "measured": ["Measured on HfGe2 (Cmcm): band gap 0 eV (a metal, no gap).", "Measured on HfGe2 (Cmcm): volume 18.03 Å³/atom (diffraction)."], "notes_on_the_results": {"notes": ["The crystal lies 48 meV per atom above another structure of this formula, a measured one (COD 2310673) in space group Cmcm. That structure has a formation energy of −0.479 eV per atom and 17.8 Å³ per atom, and is listed with 6 atoms in its primitive cell. On its own mesh of k-points, that structure's gap is zero in r²SCAN.", "The relaxed crystal is itself among the listed phases, one built by analogy.", "No lower state came from starting with parallel spins."]}, "run_times": {"relaxation_and_ground_state": ["The learned potential PET-MAD, first guess at the structure, which DFT may not use (6 atoms): 14 s on 4 vCPUs (AMD EPYC).", "r²SCAN single point, 5 runs (6 atoms): from 6 s (105 k-points, spin-polarised) to 15 s (7×7×7 k-mesh, spin-polarised, light settings) on 4 vCPUs (AMD EPYC), summing to 52 s.", "r²SCAN relaxation (6 atoms, 7×7×7 k-mesh, 6 steps): 14 s on 4 vCPUs (AMD EPYC).", "r²SCAN relaxation (6 atoms, 864 k-points, 5 steps): 13 s on 16 vCPUs (AMD EPYC).", "r²SCAN single point with band energies (6 atoms, 432 k-points, bands at 367 k-points): 10 s on 16 vCPUs (AMD EPYC).", "r²SCAN single point with density of states (6 atoms, 6×6×6 k-mesh, 12×12×12 k-mesh for the density of states): 18 s on 4 vCPUs (AMD EPYC).", "r²SCAN+SOC single point with density of states (6 atoms, 6×6×6 k-mesh, 12×12×12 k-mesh for the density of states): 20 s on 16 vCPUs (AMD EPYC).", "Together these used 18 vCPU-minutes."]}}